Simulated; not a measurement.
{"formula": "Mn3Pd3Au2", "space_group": "Cmmm", "property": "plasma frequency and Fermi velocity", "method": {"name": "r²SCAN", "program": "The DFT code and BoltzTraP2 26.3.1", "known_error": "In our tests on 28 metals, its plasma frequencies missed the measured ones by 13% in the median and were mostly too high, most of all in the magnets Fe and FeSn, at 1.7 and 2.6 times the measured."}, "notes": ["BoltzTraP2 interpolated the bands from 1812 irreducible k-points. The sums over the Fermi surface are at 300 K, without spin–orbit coupling. The plasma frequency is Drude's, unscreened. All electrons are taken to have one mean free path λ, which isn't calculated. Correlations that make electrons heavier are left out.", "These are the figures of the magnetic order that is given, and can change much with that order.", "The remaining notes are on the crystal's structure and ground state.", "r²SCAN can give a metal moments that are too large, or that the real one lacks, and can choose the wrong order.", "r²SCAN's large moments on Mn made several metals' volumes over 5% too large in our tests."], "caution": "The crystal's structure or ground state is in some doubt; see the notes after the results.", "values": {"plasma_frequency_eV": 3.98, "rms_fermi_velocity_1e5_m_per_s": 6.84, "resistivity_times_mean_free_path_1e-16_ohm_m2": 22.6, "lowest_plasma_frequency_eV": 3.68, "highest_plasma_frequency_eV": 4.16, "resistivity_times_mean_free_path_along_best_axis_1e-16_ohm_m2": 20.4, "resistivity_times_mean_free_path_along_worst_axis_1e-16_ohm_m2": 26.6, "spin_polarisation_of_current_percent": 52}, "structure": {"cell": {"a": 7.778, "b": 7.909, "c": 4.031}, "sites": [["Mn", "2a", 0, 0, 0], ["Mn", "4j", 0, 0.2682, 0.5], ["Pd", "2b", 0.5, 0, 0], ["Pd", "4h", 0.2299, 0, 0.5], ["Au", "4e", 0.25, 0.25, 0]], "relaxed_in": "r²SCAN", "starting_structure": "a calculated one, made by putting other elements into a structure from the Materials Project or the Crystallography Open Database and relaxing it with the learned potential PET-OMat"}, "ground_state": {"method": "r²SCAN", "program": "dft", "energy_above_hull_meV_per_atom": 12, "magnetic_order": "ferrimagnetic", "kind_of_order_is_decided_in_this_method": false}, "notes_on_the_results": {"notes": ["The plasma frequency is 4.16 eV along c, 4.08 along a and 3.68 along b, with a root mean square of 3.98.", "The resistivity times λ is 20.4 × 10⁻¹⁶ Ω m² along c, 21.8 along a and 26.6 along b, with a harmonic mean of 22.6.", "The mean plasma frequency is 3.46 eV for the majority spin and 1.95 eV for the minority spin, which add in squares. In these sums the two spins have 0.14 and 0.07 states per eV and atom, with root-mean-square velocities of 7.26 and 5.87 × 10⁵ m/s. With one relaxation time, the current's spin polarisation is 52%, in favour of the majority spin.", "The remaining notes are on the crystal's structure and ground state.", "The magnetic order is undecided, since the lowest states are too close to rank with confidence."]}, "run_times": {"this_property": ["r²SCAN single point with band energies, 11 runs (8 atoms, 800 k-points, spin-polarised): from 18 s (bands at 345 k-points) to 32 s (bands at 320 k-points) on 16 vCPUs (AMD EPYC), summing to 4.5 min.", "BoltzTraP2, band interpolation and Boltzmann transport, 4 runs (8 atoms): from 11 s (10 bands, 258 irreducible k-points) to 31 s (10 bands, 1,812 irreducible k-points) on 4 vCPUs (AMD EPYC), summing to 69 s.", "Together these used 77 vCPU-minutes."]}}